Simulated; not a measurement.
{"series": "interstitial O beside site 157 in a stack of Al₂O₃ on GaN(0001), and in stacks of the same bonding, by the channel's share of Al", "what_changes": "the channel's share of Al", "about": "These values are gathered from the members' own records, and the series may have further members that aren't given here. A pair of members is compared in the methods that have both. The methods disagree on it if two put it in opposite orders, each by more than any stated margin, and it's otherwise too close to tell if one is within that margin. Signs are counted likewise. A percentage is null where the mean size is within the margin. Agreement between methods doesn't show that they're right.", "quantities": [{"quantity": "the formation energy of charge −2, in eV, with atoms exchanged with their elements and the Fermi level at the valence edge that each member names", "methods_and_checks": [{"for": ["0%: interstitial O, 3.6 Å into the amorphous Al₂O₃ from interface 1, the Ga face, (0001), of GaN under Al₂O₃ (started beside O157), from the valence edge of GaN"], "about": "Plane-wave PAW DFT, with waves that fade out about a cutoff of 510 eV and end at 561, the one k-point (¼, ¼, ¼) and 0.01 eV of Gaussian smearing. The meta-GGA r²SCAN and the screened hybrid HSE06 each relaxed all the atoms, at a fixed lattice. Each cell is a periodic stack of 200 to 350 atoms or so, and a charge's images are corrected for in a model of layered dielectrics. Each charge has the lowest form that a search found near that site with the charge kept at the defect. Where a level lies outside the stack's gap, one of its charges is only metastable, and may lie several eV over a form that gives its carrier to the bands. A layer's band edges are calculated apart, in the same functional on a k-mesh, and lined up by the potential at its inner atoms. They are the bulk material's, and lack a thin layer's confinement, though a monolayer's are those of the lone sheet. A crystal's have r²SCAN's shift from spin–orbit coupling, which nothing else has, and a glass's lie in the tails of its bands. Against 10 measured levels of dangling bonds at Si and SiC under SiO₂, HSE06 was 0.58 eV off on average (28% of the gap). That failed our check, as it did no better between like cases than predicting no change. On Si its +1/0 levels were on average 0.31 eV too low (28%), and its 0/−1 levels 0.13 eV too high (12%). On SiC those of a C adatom over a second-layer C, which may not be the measured centre, were 2.01 eV too high (62%). On the hollow site, which was tried afterwards, its +1/0 level was 0.43 eV too low (13%), and its 0/−1 level 0.92 eV too high (28%). Against 46 measured levels of main-group defects in bulk crystals, placed in the middle of such stacks' channels, HSE06 gave a value for 43, and was 0.13 eV off on average (7% of the gap). That missed our marks, but beat predicting no change between like cases. Against 24 measured levels of transition metals placed likewise, HSE06 was 0.18 eV off on average (13% of the gap). That passed our check. Against 9 measured levels in insulators, which are less surely assigned, HSE06 gave a value for 7, and was 0.54 eV off on average (8% of the insulator's calculated gap), mostly too low. That missed our marks, but beat predicting no change between like cases. Against 36 measured valence offsets at insulators, HSE06 was 0.73 eV off on average (36% of their size), mostly too low. That missed our marks, but beat predicting no change between like cases. HSE06's isotropic hyperfine couplings were a median of 22% from 9 measured ones. That missed our marks, but beat predicting no change between like cases. On Al₂O₃ on GaN(0001): The disorder of so small a cell leaves a built-in field of about 0.9 V/nm in the film, in HSE06, which shifts its levels with depth. The Al₂O₃ has partly ordered, following the crystal, with its O in five planes, so it is no true glass, though its band edges are taken as the glass's."}, {"for": ["25%: interstitial O, 3.1 Å into the amorphous Al₂O₃ from interface 1, the Ga face, (0001), of Al₀.₂₅Ga₀.₇₅N under Al₂O₃ (started beside O157), from the valence edge of Al₀.₂₅Ga₀.₇₅N"], "about": "Plane-wave PAW DFT, with waves that fade out about a cutoff of 510 eV and end at 561, the one k-point (¼, ¼, ¼) and 0.01 eV of Gaussian smearing. The meta-GGA r²SCAN and the screened hybrid HSE06 each relaxed all the atoms, at a fixed lattice. Each cell is a periodic stack of 200 to 350 atoms or so, and a charge's images are corrected for in a model of layered dielectrics. Each charge has the lowest form that a search found near that site with the charge kept at the defect. Where a level lies outside the stack's gap, one of its charges is only metastable, and may lie several eV over a form that gives its carrier to the bands. A layer's band edges are calculated apart, in the same functional on a k-mesh, and lined up by the potential at its inner atoms. They are the bulk material's, and lack a thin layer's confinement, though a monolayer's are those of the lone sheet. A crystal's have r²SCAN's shift from spin–orbit coupling, which nothing else has, and a glass's lie in the tails of its bands. Against 10 measured levels of dangling bonds at Si and SiC under SiO₂, HSE06 was 0.58 eV off on average (28% of the gap). That failed our check, as it did no better between like cases than predicting no change. On Si its +1/0 levels were on average 0.31 eV too low (28%), and its 0/−1 levels 0.13 eV too high (12%). On SiC those of a C adatom over a second-layer C, which may not be the measured centre, were 2.01 eV too high (62%). On the hollow site, which was tried afterwards, its +1/0 level was 0.43 eV too low (13%), and its 0/−1 level 0.92 eV too high (28%). Against 46 measured levels of main-group defects in bulk crystals, placed in the middle of such stacks' channels, HSE06 gave a value for 43, and was 0.13 eV off on average (7% of the gap). That missed our marks, but beat predicting no change between like cases. Against 24 measured levels of transition metals placed likewise, HSE06 was 0.18 eV off on average (13% of the gap). That passed our check. Against 9 measured levels in insulators, which are less surely assigned, HSE06 gave a value for 7, and was 0.54 eV off on average (8% of the insulator's calculated gap), mostly too low. That missed our marks, but beat predicting no change between like cases. Against 36 measured valence offsets at insulators, HSE06 was 0.73 eV off on average (36% of their size), mostly too low. That missed our marks, but beat predicting no change between like cases. HSE06's isotropic hyperfine couplings were a median of 22% from 9 measured ones. That missed our marks, but beat predicting no change between like cases. On Al₂O₃ on Al₀.₂₅Ga₀.₇₅N(0001): The disorder of so small a cell leaves a built-in field of about 0.6 V/nm in the film, in HSE06, which shifts its levels with depth. The Al₂O₃ has partly ordered, following the crystal, with its O in five planes, so it is no true glass, though its band edges are taken as the glass's."}], "members": [{"member": "0%: interstitial O, 3.6 Å into the amorphous Al₂O₃ from interface 1, the Ga face, (0001), of GaN under Al₂O₃ (started beside O157), from the valence edge of GaN", "note": "In HSE06's charge −2 the stack has rebonded well beyond the defect, and an atom over 5 Å away has moved by over 1 Å. Its energy and levels include that rearrangement. In HSE06's charge 0, −1 and −2 the added atom has displaced one of the stack's own, which leaves O154 as the interstitial. The place given is that one's, but the near atoms are centred on the added atom.", "HSE06": 2.82, "HISS": 3.43, "r²SCAN": 1.49}, {"member": "25%: interstitial O, 3.1 Å into the amorphous Al₂O₃ from interface 1, the Ga face, (0001), of Al₀.₂₅Ga₀.₇₅N under Al₂O₃ (started beside O157), from the valence edge of Al₀.₂₅Ga₀.₇₅N"}]}, {"quantity": "the formation energy of charge −1, in eV, with atoms exchanged with their elements and the Fermi level at the valence edge that each member names", "methods_and_checks": [{"for": ["0%: interstitial O, 3.7 Å into the amorphous Al₂O₃ from interface 1, the Ga face, (0001), of GaN under Al₂O₃ (started beside O157), from the valence edge of GaN"], "about": "Plane-wave PAW DFT, with waves that fade out about a cutoff of 510 eV and end at 561, the one k-point (¼, ¼, ¼) and 0.01 eV of Gaussian smearing. The meta-GGA r²SCAN and the screened hybrid HSE06 each relaxed all the atoms, at a fixed lattice. Each cell is a periodic stack of 200 to 350 atoms or so, and a charge's images are corrected for in a model of layered dielectrics. Each charge has the lowest form that a search found near that site with the charge kept at the defect. Where a level lies outside the stack's gap, one of its charges is only metastable, and may lie several eV over a form that gives its carrier to the bands. A layer's band edges are calculated apart, in the same functional on a k-mesh, and lined up by the potential at its inner atoms. They are the bulk material's, and lack a thin layer's confinement, though a monolayer's are those of the lone sheet. A crystal's have r²SCAN's shift from spin–orbit coupling, which nothing else has, and a glass's lie in the tails of its bands. Against 10 measured levels of dangling bonds at Si and SiC under SiO₂, HSE06 was 0.58 eV off on average (28% of the gap). That failed our check, as it did no better between like cases than predicting no change. On Si its +1/0 levels were on average 0.31 eV too low (28%), and its 0/−1 levels 0.13 eV too high (12%). On SiC those of a C adatom over a second-layer C, which may not be the measured centre, were 2.01 eV too high (62%). On the hollow site, which was tried afterwards, its +1/0 level was 0.43 eV too low (13%), and its 0/−1 level 0.92 eV too high (28%). Against 46 measured levels of main-group defects in bulk crystals, placed in the middle of such stacks' channels, HSE06 gave a value for 43, and was 0.13 eV off on average (7% of the gap). That missed our marks, but beat predicting no change between like cases. Against 24 measured levels of transition metals placed likewise, HSE06 was 0.18 eV off on average (13% of the gap). That passed our check. Against 9 measured levels in insulators, which are less surely assigned, HSE06 gave a value for 7, and was 0.54 eV off on average (8% of the insulator's calculated gap), mostly too low. That missed our marks, but beat predicting no change between like cases. Against 36 measured valence offsets at insulators, HSE06 was 0.73 eV off on average (36% of their size), mostly too low. That missed our marks, but beat predicting no change between like cases. HSE06's isotropic hyperfine couplings were a median of 22% from 9 measured ones. That missed our marks, but beat predicting no change between like cases. On Al₂O₃ on GaN(0001): The disorder of so small a cell leaves a built-in field of about 0.9 V/nm in the film, in HSE06, which shifts its levels with depth. The Al₂O₃ has partly ordered, following the crystal, with its O in five planes, so it is no true glass, though its band edges are taken as the glass's."}, {"for": ["25%: interstitial O, 3.3 Å into the amorphous Al₂O₃ from interface 1, the Ga face, (0001), of Al₀.₂₅Ga₀.₇₅N under Al₂O₃ (started beside O157), from the valence edge of Al₀.₂₅Ga₀.₇₅N"], "about": "Plane-wave PAW DFT, with waves that fade out about a cutoff of 510 eV and end at 561, the one k-point (¼, ¼, ¼) and 0.01 eV of Gaussian smearing. The meta-GGA r²SCAN and the screened hybrid HSE06 each relaxed all the atoms, at a fixed lattice. Each cell is a periodic stack of 200 to 350 atoms or so, and a charge's images are corrected for in a model of layered dielectrics. Each charge has the lowest form that a search found near that site with the charge kept at the defect. Where a level lies outside the stack's gap, one of its charges is only metastable, and may lie several eV over a form that gives its carrier to the bands. A layer's band edges are calculated apart, in the same functional on a k-mesh, and lined up by the potential at its inner atoms. They are the bulk material's, and lack a thin layer's confinement, though a monolayer's are those of the lone sheet. A crystal's have r²SCAN's shift from spin–orbit coupling, which nothing else has, and a glass's lie in the tails of its bands. Against 10 measured levels of dangling bonds at Si and SiC under SiO₂, HSE06 was 0.58 eV off on average (28% of the gap). That failed our check, as it did no better between like cases than predicting no change. On Si its +1/0 levels were on average 0.31 eV too low (28%), and its 0/−1 levels 0.13 eV too high (12%). On SiC those of a C adatom over a second-layer C, which may not be the measured centre, were 2.01 eV too high (62%). On the hollow site, which was tried afterwards, its +1/0 level was 0.43 eV too low (13%), and its 0/−1 level 0.92 eV too high (28%). Against 46 measured levels of main-group defects in bulk crystals, placed in the middle of such stacks' channels, HSE06 gave a value for 43, and was 0.13 eV off on average (7% of the gap). That missed our marks, but beat predicting no change between like cases. Against 24 measured levels of transition metals placed likewise, HSE06 was 0.18 eV off on average (13% of the gap). That passed our check. Against 9 measured levels in insulators, which are less surely assigned, HSE06 gave a value for 7, and was 0.54 eV off on average (8% of the insulator's calculated gap), mostly too low. That missed our marks, but beat predicting no change between like cases. Against 36 measured valence offsets at insulators, HSE06 was 0.73 eV off on average (36% of their size), mostly too low. That missed our marks, but beat predicting no change between like cases. HSE06's isotropic hyperfine couplings were a median of 22% from 9 measured ones. That missed our marks, but beat predicting no change between like cases. On Al₂O₃ on Al₀.₂₅Ga₀.₇₅N(0001): The disorder of so small a cell leaves a built-in field of about 0.6 V/nm in the film, in HSE06, which shifts its levels with depth. The Al₂O₃ has partly ordered, following the crystal, with its O in five planes, so it is no true glass, though its band edges are taken as the glass's."}], "members": [{"member": "0%: interstitial O, 3.7 Å into the amorphous Al₂O₃ from interface 1, the Ga face, (0001), of GaN under Al₂O₃ (started beside O157), from the valence edge of GaN", "note": "In HSE06's charge −2 the stack has rebonded well beyond the defect, and an atom over 5 Å away has moved by over 1 Å. Its energy and levels include that rearrangement. In HSE06's charge 0, −1 and −2 the added atom has displaced one of the stack's own, which leaves O154 as the interstitial. The place given is that one's, but the near atoms are centred on the added atom.", "HSE06": 2.0, "HISS": 2.39, "r²SCAN": 1.08}, {"member": "25%: interstitial O, 3.3 Å into the amorphous Al₂O₃ from interface 1, the Ga face, (0001), of Al₀.₂₅Ga₀.₇₅N under Al₂O₃ (started beside O157), from the valence edge of Al₀.₂₅Ga₀.₇₅N"}]}, {"quantity": "the formation energy of charge 0, in eV, with atoms exchanged with their elements", "methods_and_checks": [{"for": ["0%: interstitial O, 3.8 Å into the amorphous Al₂O₃ from interface 1, the Ga face, (0001), of GaN under Al₂O₃ (started beside O157), from the valence edge of GaN"], "about": "Plane-wave PAW DFT, with waves that fade out about a cutoff of 510 eV and end at 561, the one k-point (¼, ¼, ¼) and 0.01 eV of Gaussian smearing. The meta-GGA r²SCAN and the screened hybrid HSE06 each relaxed all the atoms, at a fixed lattice. Each cell is a periodic stack of 200 to 350 atoms or so, and a charge's images are corrected for in a model of layered dielectrics. Each charge has the lowest form that a search found near that site with the charge kept at the defect. Where a level lies outside the stack's gap, one of its charges is only metastable, and may lie several eV over a form that gives its carrier to the bands. A layer's band edges are calculated apart, in the same functional on a k-mesh, and lined up by the potential at its inner atoms. They are the bulk material's, and lack a thin layer's confinement, though a monolayer's are those of the lone sheet. A crystal's have r²SCAN's shift from spin–orbit coupling, which nothing else has, and a glass's lie in the tails of its bands. Against 10 measured levels of dangling bonds at Si and SiC under SiO₂, HSE06 was 0.58 eV off on average (28% of the gap). That failed our check, as it did no better between like cases than predicting no change. On Si its +1/0 levels were on average 0.31 eV too low (28%), and its 0/−1 levels 0.13 eV too high (12%). On SiC those of a C adatom over a second-layer C, which may not be the measured centre, were 2.01 eV too high (62%). On the hollow site, which was tried afterwards, its +1/0 level was 0.43 eV too low (13%), and its 0/−1 level 0.92 eV too high (28%). Against 46 measured levels of main-group defects in bulk crystals, placed in the middle of such stacks' channels, HSE06 gave a value for 43, and was 0.13 eV off on average (7% of the gap). That missed our marks, but beat predicting no change between like cases. Against 24 measured levels of transition metals placed likewise, HSE06 was 0.18 eV off on average (13% of the gap). That passed our check. Against 9 measured levels in insulators, which are less surely assigned, HSE06 gave a value for 7, and was 0.54 eV off on average (8% of the insulator's calculated gap), mostly too low. That missed our marks, but beat predicting no change between like cases. Against 36 measured valence offsets at insulators, HSE06 was 0.73 eV off on average (36% of their size), mostly too low. That missed our marks, but beat predicting no change between like cases. HSE06's isotropic hyperfine couplings were a median of 22% from 9 measured ones. That missed our marks, but beat predicting no change between like cases. On Al₂O₃ on GaN(0001): The disorder of so small a cell leaves a built-in field of about 0.9 V/nm in the film, in HSE06, which shifts its levels with depth. The Al₂O₃ has partly ordered, following the crystal, with its O in five planes, so it is no true glass, though its band edges are taken as the glass's."}, {"for": ["25%: interstitial O, 1.5 Å into the amorphous Al₂O₃ from interface 1, the Ga face, (0001), of Al₀.₂₅Ga₀.₇₅N under Al₂O₃ (started beside O157), from the valence edge of Al₀.₂₅Ga₀.₇₅N"], "about": "Plane-wave PAW DFT, with waves that fade out about a cutoff of 510 eV and end at 561, the one k-point (¼, ¼, ¼) and 0.01 eV of Gaussian smearing. The meta-GGA r²SCAN and the screened hybrid HSE06 each relaxed all the atoms, at a fixed lattice. Each cell is a periodic stack of 200 to 350 atoms or so, and a charge's images are corrected for in a model of layered dielectrics. Each charge has the lowest form that a search found near that site with the charge kept at the defect. Where a level lies outside the stack's gap, one of its charges is only metastable, and may lie several eV over a form that gives its carrier to the bands. A layer's band edges are calculated apart, in the same functional on a k-mesh, and lined up by the potential at its inner atoms. They are the bulk material's, and lack a thin layer's confinement, though a monolayer's are those of the lone sheet. A crystal's have r²SCAN's shift from spin–orbit coupling, which nothing else has, and a glass's lie in the tails of its bands. Against 10 measured levels of dangling bonds at Si and SiC under SiO₂, HSE06 was 0.58 eV off on average (28% of the gap). That failed our check, as it did no better between like cases than predicting no change. On Si its +1/0 levels were on average 0.31 eV too low (28%), and its 0/−1 levels 0.13 eV too high (12%). On SiC those of a C adatom over a second-layer C, which may not be the measured centre, were 2.01 eV too high (62%). On the hollow site, which was tried afterwards, its +1/0 level was 0.43 eV too low (13%), and its 0/−1 level 0.92 eV too high (28%). Against 46 measured levels of main-group defects in bulk crystals, placed in the middle of such stacks' channels, HSE06 gave a value for 43, and was 0.13 eV off on average (7% of the gap). That missed our marks, but beat predicting no change between like cases. Against 24 measured levels of transition metals placed likewise, HSE06 was 0.18 eV off on average (13% of the gap). That passed our check. Against 9 measured levels in insulators, which are less surely assigned, HSE06 gave a value for 7, and was 0.54 eV off on average (8% of the insulator's calculated gap), mostly too low. That missed our marks, but beat predicting no change between like cases. Against 36 measured valence offsets at insulators, HSE06 was 0.73 eV off on average (36% of their size), mostly too low. That missed our marks, but beat predicting no change between like cases. HSE06's isotropic hyperfine couplings were a median of 22% from 9 measured ones. That missed our marks, but beat predicting no change between like cases. On Al₂O₃ on Al₀.₂₅Ga₀.₇₅N(0001): The disorder of so small a cell leaves a built-in field of about 0.6 V/nm in the film, in HSE06, which shifts its levels with depth. The Al₂O₃ has partly ordered, following the crystal, with its O in five planes, so it is no true glass, though its band edges are taken as the glass's."}], "members": [{"member": "0%: interstitial O, 3.8 Å into the amorphous Al₂O₃ from interface 1, the Ga face, (0001), of GaN under Al₂O₃ (started beside O157), from the valence edge of GaN", "note": "In HSE06's charge −2 the stack has rebonded well beyond the defect, and an atom over 5 Å away has moved by over 1 Å. Its energy and levels include that rearrangement. In HSE06's charge 0, −1 and −2 the added atom has displaced one of the stack's own, which leaves O154 as the interstitial. The place given is that one's, but the near atoms are centred on the added atom.", "HSE06": 0.64, "HISS": 0.62, "r²SCAN": 0.5}, {"member": "25%: interstitial O, 1.5 Å into the amorphous Al₂O₃ from interface 1, the Ga face, (0001), of Al₀.₂₅Ga₀.₇₅N under Al₂O₃ (started beside O157), from the valence edge of Al₀.₂₅Ga₀.₇₅N"}]}, {"quantity": "the level 0/−1, in eV over the valence edge that each member names", "methods_and_checks": [{"for": ["0%: interstitial O, in charge 0, 3.8 Å into the amorphous Al₂O₃ from interface 1, the Ga face, (0001), of GaN under Al₂O₃; in charge −1, 3.7 Å into the amorphous Al₂O₃ from interface 1, the Ga face, (0001), of GaN under Al₂O₃ (started beside O157), from the valence edge of GaN"], "about": "Plane-wave PAW DFT, with waves that fade out about a cutoff of 510 eV and end at 561, the one k-point (¼, ¼, ¼) and 0.01 eV of Gaussian smearing. The meta-GGA r²SCAN and the screened hybrid HSE06 each relaxed all the atoms, at a fixed lattice. Each cell is a periodic stack of 200 to 350 atoms or so, and a charge's images are corrected for in a model of layered dielectrics. Each charge has the lowest form that a search found near that site with the charge kept at the defect. Where a level lies outside the stack's gap, one of its charges is only metastable, and may lie several eV over a form that gives its carrier to the bands. A layer's band edges are calculated apart, in the same functional on a k-mesh, and lined up by the potential at its inner atoms. They are the bulk material's, and lack a thin layer's confinement, though a monolayer's are those of the lone sheet. A crystal's have r²SCAN's shift from spin–orbit coupling, which nothing else has, and a glass's lie in the tails of its bands. Against 10 measured levels of dangling bonds at Si and SiC under SiO₂, HSE06 was 0.58 eV off on average (28% of the gap). That failed our check, as it did no better between like cases than predicting no change. On Si its +1/0 levels were on average 0.31 eV too low (28%), and its 0/−1 levels 0.13 eV too high (12%). On SiC those of a C adatom over a second-layer C, which may not be the measured centre, were 2.01 eV too high (62%). On the hollow site, which was tried afterwards, its +1/0 level was 0.43 eV too low (13%), and its 0/−1 level 0.92 eV too high (28%). Against 46 measured levels of main-group defects in bulk crystals, placed in the middle of such stacks' channels, HSE06 gave a value for 43, and was 0.13 eV off on average (7% of the gap). That missed our marks, but beat predicting no change between like cases. Against 24 measured levels of transition metals placed likewise, HSE06 was 0.18 eV off on average (13% of the gap). That passed our check. Against 9 measured levels in insulators, which are less surely assigned, HSE06 gave a value for 7, and was 0.54 eV off on average (8% of the insulator's calculated gap), mostly too low. That missed our marks, but beat predicting no change between like cases. Against 36 measured valence offsets at insulators, HSE06 was 0.73 eV off on average (36% of their size), mostly too low. That missed our marks, but beat predicting no change between like cases. HSE06's isotropic hyperfine couplings were a median of 22% from 9 measured ones. That missed our marks, but beat predicting no change between like cases. On Al₂O₃ on GaN(0001): The disorder of so small a cell leaves a built-in field of about 0.9 V/nm in the film, in HSE06, which shifts its levels with depth. The Al₂O₃ has partly ordered, following the crystal, with its O in five planes, so it is no true glass, though its band edges are taken as the glass's."}, {"for": ["25%: interstitial O, in charge 0, 1.5 Å into the amorphous Al₂O₃ from interface 1, the Ga face, (0001), of Al₀.₂₅Ga₀.₇₅N under Al₂O₃; in charge −1, 3.3 Å into the amorphous Al₂O₃ from interface 1, the Ga face, (0001), of Al₀.₂₅Ga₀.₇₅N under Al₂O₃ (started beside O157), from the valence edge of Al₀.₂₅Ga₀.₇₅N"], "about": "Plane-wave PAW DFT, with waves that fade out about a cutoff of 510 eV and end at 561, the one k-point (¼, ¼, ¼) and 0.01 eV of Gaussian smearing. The meta-GGA r²SCAN and the screened hybrid HSE06 each relaxed all the atoms, at a fixed lattice. Each cell is a periodic stack of 200 to 350 atoms or so, and a charge's images are corrected for in a model of layered dielectrics. Each charge has the lowest form that a search found near that site with the charge kept at the defect. Where a level lies outside the stack's gap, one of its charges is only metastable, and may lie several eV over a form that gives its carrier to the bands. A layer's band edges are calculated apart, in the same functional on a k-mesh, and lined up by the potential at its inner atoms. They are the bulk material's, and lack a thin layer's confinement, though a monolayer's are those of the lone sheet. A crystal's have r²SCAN's shift from spin–orbit coupling, which nothing else has, and a glass's lie in the tails of its bands. Against 10 measured levels of dangling bonds at Si and SiC under SiO₂, HSE06 was 0.58 eV off on average (28% of the gap). That failed our check, as it did no better between like cases than predicting no change. On Si its +1/0 levels were on average 0.31 eV too low (28%), and its 0/−1 levels 0.13 eV too high (12%). On SiC those of a C adatom over a second-layer C, which may not be the measured centre, were 2.01 eV too high (62%). On the hollow site, which was tried afterwards, its +1/0 level was 0.43 eV too low (13%), and its 0/−1 level 0.92 eV too high (28%). Against 46 measured levels of main-group defects in bulk crystals, placed in the middle of such stacks' channels, HSE06 gave a value for 43, and was 0.13 eV off on average (7% of the gap). That missed our marks, but beat predicting no change between like cases. Against 24 measured levels of transition metals placed likewise, HSE06 was 0.18 eV off on average (13% of the gap). That passed our check. Against 9 measured levels in insulators, which are less surely assigned, HSE06 gave a value for 7, and was 0.54 eV off on average (8% of the insulator's calculated gap), mostly too low. That missed our marks, but beat predicting no change between like cases. Against 36 measured valence offsets at insulators, HSE06 was 0.73 eV off on average (36% of their size), mostly too low. That missed our marks, but beat predicting no change between like cases. HSE06's isotropic hyperfine couplings were a median of 22% from 9 measured ones. That missed our marks, but beat predicting no change between like cases. On Al₂O₃ on Al₀.₂₅Ga₀.₇₅N(0001): The disorder of so small a cell leaves a built-in field of about 0.6 V/nm in the film, in HSE06, which shifts its levels with depth. The Al₂O₃ has partly ordered, following the crystal, with its O in five planes, so it is no true glass, though its band edges are taken as the glass's."}], "members": [{"member": "0%: interstitial O, in charge 0, 3.8 Å into the amorphous Al₂O₃ from interface 1, the Ga face, (0001), of GaN under Al₂O₃; in charge −1, 3.7 Å into the amorphous Al₂O₃ from interface 1, the Ga face, (0001), of GaN under Al₂O₃ (started beside O157), from the valence edge of GaN", "note": "In HSE06 these two charges are never the lowest together. In HSE06's charge −2 the stack has rebonded well beyond the defect, and an atom over 5 Å away has moved by over 1 Å. Its energy and levels include that rearrangement. In HSE06's charge 0, −1 and −2 the added atom has displaced one of the stack's own, which leaves O154 as the interstitial. The place given is that one's, but the near atoms are centred on the added atom.", "HSE06": 1.36, "HISS": 1.77, "TASK": 0.58, "r²SCAN": 0.58}, {"member": "25%: interstitial O, in charge 0, 1.5 Å into the amorphous Al₂O₃ from interface 1, the Ga face, (0001), of Al₀.₂₅Ga₀.₇₅N under Al₂O₃; in charge −1, 3.3 Å into the amorphous Al₂O₃ from interface 1, the Ga face, (0001), of Al₀.₂₅Ga₀.₇₅N under Al₂O₃ (started beside O157), from the valence edge of Al₀.₂₅Ga₀.₇₅N", "note": "In HSE06 these two charges are never the lowest together."}]}, {"quantity": "the level 0/−2, in eV over the valence edge that each member names", "methods_and_checks": [{"for": ["0%: interstitial O, in charge 0, 3.8 Å into the amorphous Al₂O₃ from interface 1, the Ga face, (0001), of GaN under Al₂O₃; in charge −2, 3.6 Å into the amorphous Al₂O₃ from interface 1, the Ga face, (0001), of GaN under Al₂O₃ (started beside O157), from the valence edge of GaN"], "about": "Plane-wave PAW DFT, with waves that fade out about a cutoff of 510 eV and end at 561, the one k-point (¼, ¼, ¼) and 0.01 eV of Gaussian smearing. The meta-GGA r²SCAN and the screened hybrid HSE06 each relaxed all the atoms, at a fixed lattice. Each cell is a periodic stack of 200 to 350 atoms or so, and a charge's images are corrected for in a model of layered dielectrics. Each charge has the lowest form that a search found near that site with the charge kept at the defect. Where a level lies outside the stack's gap, one of its charges is only metastable, and may lie several eV over a form that gives its carrier to the bands. A layer's band edges are calculated apart, in the same functional on a k-mesh, and lined up by the potential at its inner atoms. They are the bulk material's, and lack a thin layer's confinement, though a monolayer's are those of the lone sheet. A crystal's have r²SCAN's shift from spin–orbit coupling, which nothing else has, and a glass's lie in the tails of its bands. Against 10 measured levels of dangling bonds at Si and SiC under SiO₂, HSE06 was 0.58 eV off on average (28% of the gap). That failed our check, as it did no better between like cases than predicting no change. On Si its +1/0 levels were on average 0.31 eV too low (28%), and its 0/−1 levels 0.13 eV too high (12%). On SiC those of a C adatom over a second-layer C, which may not be the measured centre, were 2.01 eV too high (62%). On the hollow site, which was tried afterwards, its +1/0 level was 0.43 eV too low (13%), and its 0/−1 level 0.92 eV too high (28%). Against 46 measured levels of main-group defects in bulk crystals, placed in the middle of such stacks' channels, HSE06 gave a value for 43, and was 0.13 eV off on average (7% of the gap). That missed our marks, but beat predicting no change between like cases. Against 24 measured levels of transition metals placed likewise, HSE06 was 0.18 eV off on average (13% of the gap). That passed our check. Against 9 measured levels in insulators, which are less surely assigned, HSE06 gave a value for 7, and was 0.54 eV off on average (8% of the insulator's calculated gap), mostly too low. That missed our marks, but beat predicting no change between like cases. Against 36 measured valence offsets at insulators, HSE06 was 0.73 eV off on average (36% of their size), mostly too low. That missed our marks, but beat predicting no change between like cases. HSE06's isotropic hyperfine couplings were a median of 22% from 9 measured ones. That missed our marks, but beat predicting no change between like cases. On Al₂O₃ on GaN(0001): The disorder of so small a cell leaves a built-in field of about 0.9 V/nm in the film, in HSE06, which shifts its levels with depth. The Al₂O₃ has partly ordered, following the crystal, with its O in five planes, so it is no true glass, though its band edges are taken as the glass's."}, {"for": ["25%: interstitial O, in charge 0, 1.5 Å into the amorphous Al₂O₃ from interface 1, the Ga face, (0001), of Al₀.₂₅Ga₀.₇₅N under Al₂O₃; in charge −2, 3.1 Å into the amorphous Al₂O₃ from interface 1, the Ga face, (0001), of Al₀.₂₅Ga₀.₇₅N under Al₂O₃ (started beside O157), from the valence edge of Al₀.₂₅Ga₀.₇₅N"], "about": "Plane-wave PAW DFT, with waves that fade out about a cutoff of 510 eV and end at 561, the one k-point (¼, ¼, ¼) and 0.01 eV of Gaussian smearing. The meta-GGA r²SCAN and the screened hybrid HSE06 each relaxed all the atoms, at a fixed lattice. Each cell is a periodic stack of 200 to 350 atoms or so, and a charge's images are corrected for in a model of layered dielectrics. Each charge has the lowest form that a search found near that site with the charge kept at the defect. Where a level lies outside the stack's gap, one of its charges is only metastable, and may lie several eV over a form that gives its carrier to the bands. A layer's band edges are calculated apart, in the same functional on a k-mesh, and lined up by the potential at its inner atoms. They are the bulk material's, and lack a thin layer's confinement, though a monolayer's are those of the lone sheet. A crystal's have r²SCAN's shift from spin–orbit coupling, which nothing else has, and a glass's lie in the tails of its bands. Against 10 measured levels of dangling bonds at Si and SiC under SiO₂, HSE06 was 0.58 eV off on average (28% of the gap). That failed our check, as it did no better between like cases than predicting no change. On Si its +1/0 levels were on average 0.31 eV too low (28%), and its 0/−1 levels 0.13 eV too high (12%). On SiC those of a C adatom over a second-layer C, which may not be the measured centre, were 2.01 eV too high (62%). On the hollow site, which was tried afterwards, its +1/0 level was 0.43 eV too low (13%), and its 0/−1 level 0.92 eV too high (28%). Against 46 measured levels of main-group defects in bulk crystals, placed in the middle of such stacks' channels, HSE06 gave a value for 43, and was 0.13 eV off on average (7% of the gap). That missed our marks, but beat predicting no change between like cases. Against 24 measured levels of transition metals placed likewise, HSE06 was 0.18 eV off on average (13% of the gap). That passed our check. Against 9 measured levels in insulators, which are less surely assigned, HSE06 gave a value for 7, and was 0.54 eV off on average (8% of the insulator's calculated gap), mostly too low. That missed our marks, but beat predicting no change between like cases. Against 36 measured valence offsets at insulators, HSE06 was 0.73 eV off on average (36% of their size), mostly too low. That missed our marks, but beat predicting no change between like cases. HSE06's isotropic hyperfine couplings were a median of 22% from 9 measured ones. That missed our marks, but beat predicting no change between like cases. On Al₂O₃ on Al₀.₂₅Ga₀.₇₅N(0001): The disorder of so small a cell leaves a built-in field of about 0.6 V/nm in the film, in HSE06, which shifts its levels with depth. The Al₂O₃ has partly ordered, following the crystal, with its O in five planes, so it is no true glass, though its band edges are taken as the glass's."}], "members": [{"member": "0%: interstitial O, in charge 0, 3.8 Å into the amorphous Al₂O₃ from interface 1, the Ga face, (0001), of GaN under Al₂O₃; in charge −2, 3.6 Å into the amorphous Al₂O₃ from interface 1, the Ga face, (0001), of GaN under Al₂O₃ (started beside O157), from the valence edge of GaN", "note": "In HSE06's charge −2 the stack has rebonded well beyond the defect, and an atom over 5 Å away has moved by over 1 Å. Its energy and levels include that rearrangement. In HSE06's charge 0, −1 and −2 the added atom has displaced one of the stack's own, which leaves O154 as the interstitial. The place given is that one's, but the near atoms are centred on the added atom.", "HSE06": 1.09, "HISS": 1.41, "TASK": 0.41}, {"member": "25%: interstitial O, in charge 0, 1.5 Å into the amorphous Al₂O₃ from interface 1, the Ga face, (0001), of Al₀.₂₅Ga₀.₇₅N under Al₂O₃; in charge −2, 3.1 Å into the amorphous Al₂O₃ from interface 1, the Ga face, (0001), of Al₀.₂₅Ga₀.₇₅N under Al₂O₃ (started beside O157), from the valence edge of Al₀.₂₅Ga₀.₇₅N", "HSE06": 1.19, "HISS": 1.57, "r²SCAN": 0.52}]}, {"quantity": "the level −1/−2, in eV over the valence edge that each member names", "methods_and_checks": [{"for": ["0%: interstitial O, in charge −1, 3.7 Å into the amorphous Al₂O₃ from interface 1, the Ga face, (0001), of GaN under Al₂O₃; in charge −2, 3.6 Å into the amorphous Al₂O₃ from interface 1, the Ga face, (0001), of GaN under Al₂O₃ (started beside O157), from the valence edge of GaN"], "about": "Plane-wave PAW DFT, with waves that fade out about a cutoff of 510 eV and end at 561, the one k-point (¼, ¼, ¼) and 0.01 eV of Gaussian smearing. The meta-GGA r²SCAN and the screened hybrid HSE06 each relaxed all the atoms, at a fixed lattice. Each cell is a periodic stack of 200 to 350 atoms or so, and a charge's images are corrected for in a model of layered dielectrics. Each charge has the lowest form that a search found near that site with the charge kept at the defect. Where a level lies outside the stack's gap, one of its charges is only metastable, and may lie several eV over a form that gives its carrier to the bands. A layer's band edges are calculated apart, in the same functional on a k-mesh, and lined up by the potential at its inner atoms. They are the bulk material's, and lack a thin layer's confinement, though a monolayer's are those of the lone sheet. A crystal's have r²SCAN's shift from spin–orbit coupling, which nothing else has, and a glass's lie in the tails of its bands. Against 10 measured levels of dangling bonds at Si and SiC under SiO₂, HSE06 was 0.58 eV off on average (28% of the gap). That failed our check, as it did no better between like cases than predicting no change. On Si its +1/0 levels were on average 0.31 eV too low (28%), and its 0/−1 levels 0.13 eV too high (12%). On SiC those of a C adatom over a second-layer C, which may not be the measured centre, were 2.01 eV too high (62%). On the hollow site, which was tried afterwards, its +1/0 level was 0.43 eV too low (13%), and its 0/−1 level 0.92 eV too high (28%). Against 46 measured levels of main-group defects in bulk crystals, placed in the middle of such stacks' channels, HSE06 gave a value for 43, and was 0.13 eV off on average (7% of the gap). That missed our marks, but beat predicting no change between like cases. Against 24 measured levels of transition metals placed likewise, HSE06 was 0.18 eV off on average (13% of the gap). That passed our check. Against 9 measured levels in insulators, which are less surely assigned, HSE06 gave a value for 7, and was 0.54 eV off on average (8% of the insulator's calculated gap), mostly too low. That missed our marks, but beat predicting no change between like cases. Against 36 measured valence offsets at insulators, HSE06 was 0.73 eV off on average (36% of their size), mostly too low. That missed our marks, but beat predicting no change between like cases. HSE06's isotropic hyperfine couplings were a median of 22% from 9 measured ones. That missed our marks, but beat predicting no change between like cases. On Al₂O₃ on GaN(0001): The disorder of so small a cell leaves a built-in field of about 0.9 V/nm in the film, in HSE06, which shifts its levels with depth. The Al₂O₃ has partly ordered, following the crystal, with its O in five planes, so it is no true glass, though its band edges are taken as the glass's."}, {"for": ["25%: interstitial O, in charge −1, 3.3 Å into the amorphous Al₂O₃ from interface 1, the Ga face, (0001), of Al₀.₂₅Ga₀.₇₅N under Al₂O₃; in charge −2, 3.1 Å into the amorphous Al₂O₃ from interface 1, the Ga face, (0001), of Al₀.₂₅Ga₀.₇₅N under Al₂O₃ (started beside O157), from the valence edge of Al₀.₂₅Ga₀.₇₅N"], "about": "Plane-wave PAW DFT, with waves that fade out about a cutoff of 510 eV and end at 561, the one k-point (¼, ¼, ¼) and 0.01 eV of Gaussian smearing. The meta-GGA r²SCAN and the screened hybrid HSE06 each relaxed all the atoms, at a fixed lattice. Each cell is a periodic stack of 200 to 350 atoms or so, and a charge's images are corrected for in a model of layered dielectrics. Each charge has the lowest form that a search found near that site with the charge kept at the defect. Where a level lies outside the stack's gap, one of its charges is only metastable, and may lie several eV over a form that gives its carrier to the bands. A layer's band edges are calculated apart, in the same functional on a k-mesh, and lined up by the potential at its inner atoms. They are the bulk material's, and lack a thin layer's confinement, though a monolayer's are those of the lone sheet. A crystal's have r²SCAN's shift from spin–orbit coupling, which nothing else has, and a glass's lie in the tails of its bands. Against 10 measured levels of dangling bonds at Si and SiC under SiO₂, HSE06 was 0.58 eV off on average (28% of the gap). That failed our check, as it did no better between like cases than predicting no change. On Si its +1/0 levels were on average 0.31 eV too low (28%), and its 0/−1 levels 0.13 eV too high (12%). On SiC those of a C adatom over a second-layer C, which may not be the measured centre, were 2.01 eV too high (62%). On the hollow site, which was tried afterwards, its +1/0 level was 0.43 eV too low (13%), and its 0/−1 level 0.92 eV too high (28%). Against 46 measured levels of main-group defects in bulk crystals, placed in the middle of such stacks' channels, HSE06 gave a value for 43, and was 0.13 eV off on average (7% of the gap). That missed our marks, but beat predicting no change between like cases. Against 24 measured levels of transition metals placed likewise, HSE06 was 0.18 eV off on average (13% of the gap). That passed our check. Against 9 measured levels in insulators, which are less surely assigned, HSE06 gave a value for 7, and was 0.54 eV off on average (8% of the insulator's calculated gap), mostly too low. That missed our marks, but beat predicting no change between like cases. Against 36 measured valence offsets at insulators, HSE06 was 0.73 eV off on average (36% of their size), mostly too low. That missed our marks, but beat predicting no change between like cases. HSE06's isotropic hyperfine couplings were a median of 22% from 9 measured ones. That missed our marks, but beat predicting no change between like cases. On Al₂O₃ on Al₀.₂₅Ga₀.₇₅N(0001): The disorder of so small a cell leaves a built-in field of about 0.6 V/nm in the film, in HSE06, which shifts its levels with depth. The Al₂O₃ has partly ordered, following the crystal, with its O in five planes, so it is no true glass, though its band edges are taken as the glass's."}], "members": [{"member": "0%: interstitial O, in charge −1, 3.7 Å into the amorphous Al₂O₃ from interface 1, the Ga face, (0001), of GaN under Al₂O₃; in charge −2, 3.6 Å into the amorphous Al₂O₃ from interface 1, the Ga face, (0001), of GaN under Al₂O₃ (started beside O157), from the valence edge of GaN", "note": "In HSE06 these two charges are never the lowest together. In HSE06's charge −2 the stack has rebonded well beyond the defect, and an atom over 5 Å away has moved by over 1 Å. Its energy and levels include that rearrangement. In HSE06's charge 0, −1 and −2 the added atom has displaced one of the stack's own, which leaves O154 as the interstitial. The place given is that one's, but the near atoms are centred on the added atom.", "HSE06": 0.82, "HISS": 1.04, "TASK": 0.23, "r²SCAN": 0.41}, {"member": "25%: interstitial O, in charge −1, 3.3 Å into the amorphous Al₂O₃ from interface 1, the Ga face, (0001), of Al₀.₂₅Ga₀.₇₅N under Al₂O₃; in charge −2, 3.1 Å into the amorphous Al₂O₃ from interface 1, the Ga face, (0001), of Al₀.₂₅Ga₀.₇₅N under Al₂O₃ (started beside O157), from the valence edge of Al₀.₂₅Ga₀.₇₅N", "note": "In HSE06 these two charges are never the lowest together.", "HISS": 1.36}]}]}